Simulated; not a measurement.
{"material": "Al₃Sc(111) on Ga-ended Ti₂GaC(0001) (211 MAX structure)", "family": "metal films on conducting carbides and nitrides", "design": {"metal": "Al3Sc(111)", "substrate": "Ti2GaC(0001):Ga"}, "interface": "Al₃Sc(111) on Ga-ended Ti₂GaC(0001) (211 MAX structure)", "metal_structure": "L1₂", "model": "A clean film on a clean face, at 0 K. It is strained to a common cell with at least six of its atoms to a layer, and never to a smaller one or a multiple of that, even where the two lattices match, so it usually meets the face at many different sites. The work of adhesion is the work to part them, or twice the metal's surface energy if that is less. The contact angle follows from it by the Young–Dupré equation.", "method": "r²SCAN+rVV10 with PAW at 450 eV, in the DFT code. The learned potential PET-MAD searched for the face's reconstruction and the film's placing, and DFT relaxed the lowest that it found, with the ceramic's lower half held and the film's outer layers rigid. There is no dipole correction. Each material's crystal and surface energy, and an insulator's band edges, were calculated once beforehand, and aren't among this design's timed runs.", "check_against_measurements": {"summary": "The work of adhesion was compared with published wetting, mostly read at second hand (Samsonov 1980, Xiao 1996, Nicholas 1998, Frage 2002, and others). Nearly all is of liquid drops, whose works were divided by 0.78, the median ratio of the liquids' measured tensions to the calculated surface energies. Only six pairs on these crystals were scored, too few for a verdict. Changes between Ag, Cu, Co and Ni on TiN were 0.89 J/m² off, against 1.68 for predicting none. The one change of substrate was 2.7 J/m² off, against a single doubtful angle for Co on ZrN, so the least change is supported only for a change of metal. On TiN and TiC, Ag, Cu, Co and Sn came out 0.5 to 1.2 J/m² too high. Pairs that reacted in the laboratory or were disputed were left out, though some are allowed here, such as Co on TiC. The angle was not scored, and the height is unchecked. Those six are all on the rock salt structure. Two that were found later, Cu on Mo₂C and Ag on Ti₂SnC, were missed by 0.1 and 0.2 J/m². The second was calculated to wet fully, so its value is just twice silver's surface energy. The other structures are unchecked, as are films of Sb, Bi and compounds.", "properties": {"work of adhesion": {"bar": "missed, with an error in a change of 1.30 J/m² where at most 0.45 was allowed, on 4 independent changes where 8 were needed", "least_change_taken_as_resolved": "1.5 J/m²"}}}, "known_limit": "The work to part is the strained film's, while the metal's surface energy is the unstrained one. The contact angle, the cap on the work of adhesion and any interface energy therefore mix the two, and may be biased where the strain changes the film's area by over 5%, as it does in this cell. The size of that bias wasn't calculated.", "warnings": ["This face's ending names its highest atoms, or an ionic crystal's highest cation, which needn't make up its whole outer plane.", "The film is perfectly ordered, and none of its elements is let gather at a face. Its contact angle is only formal."], "work_of_adhesion_J_per_m2": 2.43, "work_to_part_J_per_m2": 2.43, "work_to_part_before_sides_relax_J_per_m2": 2.61, "work_to_part_by_PET_MAD_J_per_m2": 2.17, "given_back_as_sides_relax_J_per_m2": {"film": 0.09, "ceramic": 0.1}, "contact_angle_degrees": 52, "metal_surface_energy_J_per_m2": 1.5, "ceramic_surface_energy_mean_of_both_faces_J_per_m2": 2.48, "first_layer_above_highest_ceramic_atom_angstrom": 2.29, "first_layer_to_nearest_ceramic_atom": {"Al–Ti": {"least_angstrom": 4.37, "mean_angstrom": 4.6, "film_atoms": 12, "film_atoms_near_the_least": 9, "near_means_within_angstrom": 0.35}, "Al–C": {"least_angstrom": 5.67, "mean_angstrom": 5.72, "film_atoms": 12, "film_atoms_near_the_least": 12, "near_means_within_angstrom": 0.35}, "Al–Ga": {"least_angstrom": 2.61, "mean_angstrom": 2.66, "film_atoms": 12, "film_atoms_near_the_least": 12, "near_means_within_angstrom": 0.35}, "Sc–Ti": {"least_angstrom": 4.72, "mean_angstrom": 4.78, "film_atoms": 4, "film_atoms_near_the_least": 4, "near_means_within_angstrom": 0.35}, "Sc–C": {"least_angstrom": 5.73, "mean_angstrom": 5.93, "film_atoms": 4, "film_atoms_near_the_least": 4, "near_means_within_angstrom": 0.35}, "Sc–Ga": {"least_angstrom": 2.82, "mean_angstrom": 2.85, "film_atoms": 4, "film_atoms_near_the_least": 4, "near_means_within_angstrom": 0.35}}, "in_the_top_angstrom_of_a_cell_of_the_bare_face": "1 Ga", "area_angstrom2": 105.5, "film_principal_strains": [-0.0434, -0.0434], "angle_as_laid_between_film_shortest_in_plane_bond_and_face_shortest_repeat_degrees": 13.9, "k_mesh": [3, 3, 1], "crystals": ["Ti₂GaC is indexed in P63/mmc, with a = 3.061 Å, c = 13.313 Å, as DFT relaxed it. It started from the Materials Project's entry mp-12537, which PET-MAD relaxed first.", "Al₃Sc is indexed in Pm-3m, with a = 4.079 Å, as DFT relaxed it. It started from the Materials Project's entry mp-2121, which PET-MAD relaxed first."], "structure_relaxed_by_PET_MAD": {"cell_angstrom": [[-10.714, 2.651, 0.0], [3.061, -10.604, 0.0], [0.0, 0.0, 31.668]], "elements": ["Ti", "Ti", "Ti", "Ti", "Ti", "Ti", "Ti", "Ti", "Ti", "Ti", "Ti", "Ti", "Ti", "C", "C", "C", "C", "C", "C", "C", "C", "C", "C", "C", "C", "C", "Ti", "Ti", "Ti", "Ti", "Ti", "Ti", "Ti", "Ti", "Ti", "Ti", "Ti", "Ti", "Ti", "Ga", "Ga", "Ga", "Ga", "Ga", "Ga", "Ga", "Ga", "Ga", "Ga", "Ga", "Ga", "Ga", "Ti", "Ti", "Ti", "Ti", "Ti", "Ti", "Ti", "Ti", "Ti", "Ti", "Ti", "Ti", "Ti", "C", "C", "C", "C", "C", "C", "C", "C", "C", "C", "C", "C", "C", "Ti", "Ti", "Ti", "Ti", "Ti", "Ti", "Ti", "Ti", "Ti", "Ti", "Ti", "Ti", "Ti", "Ga", "Ga", "Ga", "Ga", "Ga", "Ga", "Ga", "Ga", "Ga", "Ga", "Ga", "Ga", "Ga", "Al", "Al", "Al", "Al", "Al", "Al", "Al", "Al", "Al", "Al", "Al", "Al", "Sc", "Sc", "Sc", "Sc", "Al", "Al", "Al", "Al", "Al", "Al", "Al", "Al", "Al", "Al", "Al", "Al", "Sc", "Sc", "Sc", "Sc", "Al", "Al", "Al", "Al", "Al", "Al", "Al", "Al", "Al", "Al", "Al", "Al", "Sc", "Sc", "Sc", "Sc", "Al", "Al", "Al", "Al", "Al", "Al", "Al", "Al", "Al", "Al", "Al", "Al", "Sc", "Sc", "Sc", "Sc"], "positions_angstrom": [[-3.062, -7.07, 5.5], [-4.592, -4.419, 5.5], [-6.123, -1.768, 5.5], [-7.654, 0.883, 5.5], [-0.001, -7.07, 5.5], [-1.531, -4.419, 5.5], [-3.062, -1.768, 5.5], [-4.592, 0.883, 5.5], [-7.654, -4.419, 5.5], [-9.184, -1.768, 5.5], [-0.001, -1.768, 5.5], [1.53, -9.721, 5.5], [-6.123, -7.07, 5.5], [-4.593, -7.954, 6.615], [-6.124, -5.303, 6.615], [-7.654, -2.652, 6.615], [-9.185, -0.0, 6.615], [-1.532, -7.954, 6.615], [-3.062, -5.303, 6.615], [-4.593, -2.652, 6.615], [-6.124, -0.0, 6.615], [1.529, -7.954, 6.615], [-0.001, -5.303, 6.615], [-1.532, -2.652, 6.615], [-3.062, -0.0, 6.615], [-0.001, -0.0, 6.615], [-4.593, -6.186, 7.781], [-6.124, -3.535, 7.781], [-7.654, -0.884, 7.781], [-9.185, 1.767, 7.781], [-1.532, -6.186, 7.781], [-3.062, -3.535, 7.781], [-4.593, -0.884, 7.781], [-3.062, -8.837, 7.781], [1.53, -6.186, 7.781], [-0.001, -3.535, 7.781], [-1.532, -0.884, 7.781], [-0.001, -8.837, 7.781], [-7.654, -6.186, 7.781], [-3.061, -7.07, 9.956], [-4.592, -4.418, 9.956], [-6.122, -1.767, 9.956], [-7.653, 0.884, 9.956], [0.0, -7.07, 9.956], [-1.531, -4.418, 9.956], [-3.061, -1.767, 9.956], [-4.592, 0.884, 9.956], [-7.653, -4.418, 9.956], [-9.184, -1.767, 9.956], [0.0, -1.767, 9.956], [1.531, -9.72, 9.956], [-6.122, -7.07, 9.956], [-4.598, -6.191, 12.148], [-6.132, -3.539, 12.16], [-7.644, -0.888, 12.16], [-9.171, 1.748, 12.136], [-1.531, -6.177, 12.148], [-3.084, -3.535, 12.135], [-4.597, -0.885, 12.139], [-3.052, -8.84, 12.148], [1.532, -6.174, 12.159], [0.005, -3.539, 12.14], [-1.53, -0.883, 12.111], [0.012, -8.816, 12.135], [-7.651, -6.179, 12.14], [-4.584, -7.974, 13.28], [-6.126, -5.318, 13.308], [-7.653, -2.651, 13.318], [-9.171, -0.004, 13.298], [-1.516, -7.938, 13.28], [-3.082, -5.3, 13.28], [-4.601, -2.661, 13.296], [-6.107, 0.003, 13.307], [1.528, -7.941, 13.295], [-0.009, -5.292, 13.307], [-1.55, -2.648, 13.253], [-3.046, 0.014, 13.252], [0.006, -0.021, 13.254], [-3.062, -7.07, 14.442], [-4.612, -4.433, 14.465], [-6.101, -1.763, 14.451], [-7.628, 0.876, 14.465], [-0.003, -7.044, 14.462], [-1.584, -4.389, 14.412], [-3.067, -1.73, 14.403], [-4.538, 0.914, 14.413], [-7.661, -4.437, 14.451], [-9.197, -1.749, 14.454], [-0.032, -1.789, 14.404], [1.565, -9.734, 14.403], [-6.124, -7.128, 14.412], [-4.683, -6.913, 16.649], [-6.283, -3.596, 16.646], [-7.519, -0.992, 16.648], [-9.282, 1.376, 16.619], [-2.129, -5.753, 16.651], [-3.335, -3.258, 16.619], [-4.515, -0.612, 16.621], [-2.411, -8.567, 16.65], [1.545, -6.029, 16.646], [-0.293, -3.606, 16.625], [-1.542, -0.88, 16.544], [0.358, -8.734, 16.615], [-7.456, -6.398, 16.622], [-14.199, -5.946, 19.022], [-15.666, -0.688, 18.931], [-8.864, -7.282, 18.818], [-10.297, -1.99, 18.971], [-14.895, -3.318, 19.022], [-16.482, 1.93, 18.969], [-9.608, -4.677, 18.93], [-11.066, 0.683, 18.825], [-12.272, -4.027, 19.02], [-13.786, 1.26, 18.829], [-6.938, -5.279, 18.978], [-8.44, 0.026, 18.933], [-6.147, -7.881, 19.096], [-7.667, -2.663, 19.069], [-11.558, -6.689, 19.094], [-12.948, -1.366, 19.098], [-9.578, 1.1, 21.423], [-8.062, -4.212, 21.415], [-14.935, 2.399, 21.433], [-13.399, -2.89, 21.436], [-7.302, -6.853, 21.432], [-8.811, -1.547, 21.413], [-12.65, -5.537, 21.434], [-14.167, -0.238, 21.422], [-4.605, -7.515, 21.438], [-6.129, -2.231, 21.414], [-9.971, -6.2, 21.423], [-11.478, -0.885, 21.435], [-12.26, 1.756, 21.316], [-10.729, -3.539, 21.393], [-6.896, 0.428, 21.393], [-5.378, -4.876, 21.394], [-5.754, -6.418, 23.813], [-7.285, -1.116, 23.813], [-11.111, -5.093, 23.813], [-12.642, 0.21, 23.813], [-4.989, -9.069, 23.813], [-6.52, -3.767, 23.813], [-10.346, -7.744, 23.813], [-11.877, -2.442, 23.813], [-7.668, -8.406, 23.813], [-9.198, -3.104, 23.813], [-13.024, -7.081, 23.813], [-14.555, -1.779, 23.813], [-13.79, -4.43, 23.813], [-15.32, 0.872, 23.813], [-8.433, -5.755, 23.813], [-9.963, -0.453, 23.813], [-14.172, -5.976, 26.168], [-15.703, -0.674, 26.168], [-8.815, -7.302, 26.168], [-10.346, -2.0, 26.168], [-14.938, -3.325, 26.168], [-16.468, 1.977, 26.168], [-9.581, -4.651, 26.168], [-11.111, 0.651, 26.168], [-12.259, -3.988, 26.168], [-13.79, 1.314, 26.168], [-6.902, -5.314, 26.168], [-8.433, -0.011, 26.168], [-6.137, -7.965, 26.168], [-7.668, -2.662, 26.168], [-11.494, -6.639, 26.168], [-13.024, -1.337, 26.168]]}, "structure_relaxed_by_DFT": {"cell_angstrom": [[-10.714, 2.651, 0.0], [3.061, -10.604, 0.0], [0.0, 0.0, 31.668]], "elements": ["Ti", "Ti", "Ti", "Ti", "Ti", "Ti", "Ti", "Ti", "Ti", "Ti", "Ti", "Ti", "Ti", "C", "C", "C", "C", "C", "C", "C", "C", "C", "C", "C", "C", "C", "Ti", "Ti", "Ti", "Ti", "Ti", "Ti", "Ti", "Ti", "Ti", "Ti", "Ti", "Ti", "Ti", "Ga", "Ga", "Ga", "Ga", "Ga", "Ga", "Ga", "Ga", "Ga", "Ga", "Ga", "Ga", "Ga", "Ti", "Ti", "Ti", "Ti", "Ti", "Ti", "Ti", "Ti", "Ti", "Ti", "Ti", "Ti", "Ti", "C", "C", "C", "C", "C", "C", "C", "C", "C", "C", "C", "C", "C", "Ti", "Ti", "Ti", "Ti", "Ti", "Ti", "Ti", "Ti", "Ti", "Ti", "Ti", "Ti", "Ti", "Ga", "Ga", "Ga", "Ga", "Ga", "Ga", "Ga", "Ga", "Ga", "Ga", "Ga", "Ga", "Ga", "Al", "Al", "Al", "Al", "Al", "Al", "Al", "Al", "Al", "Al", "Al", "Al", "Sc", "Sc", "Sc", "Sc", "Al", "Al", "Al", "Al", "Al", "Al", "Al", "Al", "Al", "Al", "Al", "Al", "Sc", "Sc", "Sc", "Sc", "Al", "Al", "Al", "Al", "Al", "Al", "Al", "Al", "Al", "Al", "Al", "Al", "Sc", "Sc", "Sc", "Sc", "Al", "Al", "Al", "Al", "Al", "Al", "Al", "Al", "Al", "Al", "Al", "Al", "Sc", "Sc", "Sc", "Sc"], "positions_angstrom": [[-3.062, -7.07, 5.5], [-4.592, -4.419, 5.5], [-6.123, -1.768, 5.5], [-7.654, 0.883, 5.5], [-0.001, -7.07, 5.5], [-1.531, -4.419, 5.5], [-3.062, -1.768, 5.5], [-4.592, 0.883, 5.5], [-7.654, -4.419, 5.5], [-9.184, -1.768, 5.5], [-0.001, -1.768, 5.5], [1.53, -9.721, 5.5], [-6.123, -7.07, 5.5], [-4.593, -7.954, 6.615], [-6.124, -5.303, 6.615], [-7.654, -2.652, 6.615], [-9.185, -0.0, 6.615], [-1.532, -7.954, 6.615], [-3.062, -5.303, 6.615], [-4.593, -2.652, 6.615], [-6.124, -0.0, 6.615], [1.529, -7.954, 6.615], [-0.001, -5.303, 6.615], [-1.532, -2.652, 6.615], [-3.062, -0.0, 6.615], [-0.001, -0.0, 6.615], [-4.593, -6.186, 7.781], [-6.124, -3.535, 7.781], [-7.654, -0.884, 7.781], [-9.185, 1.767, 7.781], [-1.532, -6.186, 7.781], [-3.062, -3.535, 7.781], [-4.593, -0.884, 7.781], [-3.062, -8.837, 7.781], [1.53, -6.186, 7.781], [-0.001, -3.535, 7.781], [-1.532, -0.884, 7.781], [-0.001, -8.837, 7.781], [-7.654, -6.186, 7.781], [-3.061, -7.07, 9.956], [-4.592, -4.418, 9.956], [-6.122, -1.767, 9.956], [-7.653, 0.884, 9.956], [0.0, -7.07, 9.956], [-1.531, -4.418, 9.956], [-3.061, -1.767, 9.956], [-4.592, 0.884, 9.956], [-7.653, -4.418, 9.956], [-9.184, -1.767, 9.956], [0.0, -1.767, 9.956], [1.531, -9.72, 9.956], [-6.122, -7.07, 9.956], [-4.602, -6.195, 12.156], [-6.136, -3.541, 12.164], [-7.646, -0.893, 12.164], [-9.171, 1.744, 12.137], [-1.535, -6.177, 12.156], [-3.09, -3.538, 12.137], [-4.595, -0.884, 12.14], [-3.053, -8.842, 12.156], [1.53, -6.176, 12.164], [-0.003, -3.539, 12.14], [-1.533, -0.886, 12.117], [0.009, -8.815, 12.137], [-7.653, -6.187, 12.14], [-4.581, -7.977, 13.28], [-6.132, -5.324, 13.308], [-7.656, -2.653, 13.328], [-9.171, -0.005, 13.296], [-1.522, -7.932, 13.28], [-3.09, -5.306, 13.28], [-4.604, -2.665, 13.296], [-6.104, 0.002, 13.308], [1.522, -7.941, 13.295], [-0.016, -5.288, 13.308], [-1.555, -2.648, 13.251], [-3.048, 0.015, 13.251], [0.004, -0.024, 13.251], [-3.064, -7.072, 14.448], [-4.62, -4.434, 14.461], [-6.102, -1.764, 14.451], [-7.632, 0.866, 14.46], [-0.002, -7.043, 14.46], [-1.591, -4.389, 14.407], [-3.078, -1.743, 14.396], [-4.538, 0.915, 14.407], [-7.662, -4.444, 14.451], [-9.203, -1.753, 14.451], [-0.018, -1.796, 14.396], [1.558, -9.723, 14.396], [-6.124, -7.138, 14.407], [-4.688, -6.974, 16.652], [-6.304, -3.608, 16.644], [-7.509, -1.006, 16.643], [-9.261, 1.352, 16.61], [-2.169, -5.72, 16.65], [-3.378, -3.265, 16.61], [-4.531, -0.58, 16.593], [-2.346, -8.526, 16.651], [1.55, -6.005, 16.644], [-0.305, -3.632, 16.594], [-1.531, -0.882, 16.487], [0.385, -8.702, 16.61], [-7.423, -6.399, 16.593], [-14.2, -5.95, 18.998], [-15.668, -0.687, 18.917], [-8.859, -7.28, 18.748], [-10.296, -2.007, 18.938], [-14.898, -3.306, 19.001], [-16.497, 1.945, 18.936], [-9.606, -4.667, 18.917], [-11.067, 0.687, 18.75], [-12.26, -4.024, 18.998], [-13.777, 1.266, 18.748], [-6.914, -5.266, 18.941], [-8.431, 0.026, 18.918], [-6.14, -7.878, 19.071], [-7.663, -2.659, 19.061], [-11.558, -6.684, 19.072], [-12.945, -1.369, 19.073], [-9.578, 1.111, 21.398], [-8.056, -4.21, 21.388], [-14.936, 2.405, 21.409], [-13.396, -2.892, 21.417], [-7.295, -6.85, 21.409], [-8.811, -1.548, 21.387], [-12.652, -5.534, 21.416], [-14.156, -0.238, 21.399], [-4.599, -7.509, 21.417], [-6.128, -2.224, 21.387], [-9.975, -6.204, 21.4], [-11.478, -0.887, 21.41], [-12.257, 1.758, 21.228], [-10.726, -3.547, 21.351], [-6.901, 0.434, 21.351], [-5.367, -4.869, 21.352], [-5.752, -6.417, 23.781], [-7.283, -1.115, 23.781], [-11.11, -5.091, 23.781], [-12.64, 0.211, 23.781], [-4.987, -9.068, 23.781], [-6.518, -3.766, 23.781], [-10.344, -7.742, 23.781], [-11.875, -2.44, 23.781], [-7.666, -8.405, 23.781], [-9.196, -3.103, 23.781], [-13.023, -7.08, 23.781], [-14.553, -1.778, 23.781], [-13.788, -4.429, 23.781], [-15.319, 0.874, 23.781], [-8.431, -5.754, 23.781], [-9.962, -0.452, 23.781], [-14.171, -5.975, 26.137], [-15.701, -0.673, 26.137], [-8.814, -7.301, 26.137], [-10.344, -1.998, 26.137], [-14.936, -3.324, 26.137], [-16.467, 1.978, 26.137], [-9.579, -4.65, 26.137], [-11.11, 0.652, 26.137], [-12.258, -3.987, 26.137], [-13.788, 1.315, 26.137], [-6.9, -5.312, 26.137], [-8.431, -0.01, 26.137], [-6.135, -7.963, 26.137], [-7.666, -2.661, 26.137], [-11.492, -6.638, 26.137], [-13.023, -1.336, 26.137]]}, "run_times": ["search of a film's placings with PET-MAD (168 atoms): 132 s on 16 vCPUs (AMD EPYC).", "r²SCAN+rVV10 relaxation of a slab, 5 runs (64 to 168 atoms): 36 to 1,287 s each on 16 vCPUs (AMD EPYC, Intel Xeon)."]}